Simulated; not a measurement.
{"formula": "Na2Sc2NpSe6", "space_group": "C2/m", "property": "relaxed structure and formation energy", "method": {"name": "r²SCAN+rVV10", "program": "dft", "known_error": "On compounds of Pa to Cm in our tests, with or without rVV10, it missed over 50 measured formation enthalpies by 0.07 to 0.08 eV per atom and 147 volumes by 2.2% on average."}, "notes": ["A learned potential took the relaxation's first steps, and DFT finished it. No distortion of lower symmetry was looked for, except any that an order of spins or orbitals brings, so the crystal may be unstable against one.", "The hull is built from a list of measured and predicted phases of these elements, in the same method. Most of those were relaxed by a learned potential and then loosely by DFT, which in a few left the potential's cell as it was.", "In our tests the cohesive energies of 22 transition metals missed by 0.4 eV per atom on average, and a compound carries its elements' errors in proportion.", "In our tests the cohesive energies of Th to Cm missed by up to 1 eV per atom.", "A label such as Se1 counts that element's sites, in the structure's order.", "The formation energy is relative to bcc Na, hcp Sc (ferromagnetic in r²SCAN+rVV10, unlike the real metal; the moments lower that metal by about 40 meV per Sc atom), α-Np and trigonal Se.", "Our list of phases has no other structure of this formula, so none was compared.", "A partly filled 5f shell has several states in r²SCAN, and a calculation can end in one that is up to 0.1 eV per atom above the lowest, with another gap and another ranking of the magnetic orders.", "The moments on neptunium are the spins alone, without the orbital moment, which opposes the spin and is usually as large or larger. The real moments on neptunium, and their order, may be quite different, or they may vanish.", "Neptunium has no stable isotope, so this crystal is radioactive.", "r²SCAN+rVV10 can choose the wrong magnetic order, or give one to a crystal that really has none."], "values": {"formation_energy_eV_per_atom": -1.761, "energy_above_hull_meV_per_atom": 31, "cohesive_energy_eV_per_atom": 4.65, "band_gap_eV": 1.39, "gap_is_direct": false, "least_direct_gap_eV": 1.44, "density_g_per_cm3": 5.02, "volume_Å3_per_atom": 25.47, "magnetic_order": "antiferromagnetic", "kind_of_order_is_decided_in_this_method": true, "net_moment_μB_per_formula_unit": 0.0, "dimensions_of_bonding": 3, "is_polar": false, "nearest_neighbours_Å": {"Sc–Se": 2.72, "Np–Se": 2.81, "Na–Se": 2.95}, "neighbours": {"Na": "6 Se (2 at 2.95 and 4 at 2.99 Å) [NaSe₆ octahedron, angles 82 to 98°]", "Sc": "6 Se (2 at 2.72 and 4 at 2.73 Å) [ScSe₆ octahedron]", "Np": "6 Se at 2.81 Å [NpSe₆ octahedron, angles 87 to 93°]", "Se1": "2 Sc at 2.73 Å, 1 Np at 2.81 Å and 2 Na at 2.99 Å", "Se2": "2 Sc at 2.72 and 2.73 Å, 1 Np at 2.81 Å and 2 Na at 2.95 and 2.99 Å"}, "shortest_distances_of_other_pairs_Å": {"Na–Na": 3.92, "Sc–Sc": 3.95, "Sc–Np": 3.96}, "lowest_mixture_of_other_formulas": [{"formula": "NaScSe2", "space_group": "R-3m", "share_of_atoms": 0.727, "formation_energy_eV_per_atom": -1.847, "structure_is_by_analogy": true}, {"formula": "NpSe2", "space_group": "Pbcm", "share_of_atoms": 0.273, "formation_energy_eV_per_atom": -1.643, "structure_is_by_analogy": true}], "energy_above_that_mixture_meV_per_atom": 31}, "structure": {"cell": {"a": 6.839, "b": 11.917, "c": 7.24, "beta": 108.26}, "sites": [["Na", "4g", 0, 0.1646, 0], ["Sc", "4h", 0, 0.333, 0.5], ["Np", "2c", 0, 0, 0.5], ["Se", "4i", 0.2701, 0, 0.2765], ["Se", "8j", 0.2446, 0.1716, 0.7231]], "relaxed_in": "r²SCAN+rVV10", "before_relaxation": {"source": "a calculated one from the Alexandria database", "space_group": "C2/m", "cell": {"a": 6.876, "b": 11.978, "c": 7.43, "beta": 108.01}, "sites": [["Na", "4g", 0, 0.1652, 0], ["Sc", "4h", 0, 0.3329, 0.5], ["Np", "2c", 0, 0, 0.5], ["Se", "4i", 0.27, 0, 0.2815], ["Se", "8j", 0.2427, 0.1714, 0.7185]]}}, "notes_on_the_results": {"notes": ["Through its 6 Se, Na shares edges with 3 Na, 4 Sc and 2 Np, and corners with 4 Sc and 2 Np. Through its 6 Se, Sc shares edges with 4 Na, 3 Sc and 3 Np, and corners with 4 Na. Through its 6 Se, Np shares edges with 4 Na and 6 Sc, and corners with 4 Na.", "Its gap is called direct or indirect in the zone of the magnetic cell, which is twice as large as the crystal's primitive cell and folds its bands. r²SCAN puts the filled 5f levels of neptunium too high and the empty ones too low, so the real gap may be much wider than r²SCAN's.", "Its bands and formation energy have no values with spin–orbit coupling, since the further runs for that didn't find the crystal's gap again, even without the coupling. In r²SCAN+rVV10 their gaps are 1.26 eV with it and 0.89 eV without it, on their own k-mesh."]}, "run_times": {"relaxation_and_ground_state": ["The learned potential PET-OMat, first guess at the structure, which DFT may not use (11 atoms): 8 s on 4 vCPUs (AMD EPYC).", "r²SCAN+rVV10 single point, 4 runs (11 atoms, spin-polarised): from 86 s (36 k-points, light settings) to 2.5 min (40 k-points) on 4 vCPUs (Intel Xeon), summing to 7.4 min.", "r²SCAN+rVV10 single point, 8 runs (spin-polarised): from 44 s (22 atoms, 18 k-points, light settings) to 3.6 min (22 atoms, 24 k-points, light settings) on 16 vCPUs (Intel Xeon), summing to 14 min.", "r²SCAN+rVV10 relaxation (11 atoms, 40 k-points, spin-polarised, 6 steps): 2.3 min on 16 vCPUs (Intel Xeon).", "r²SCAN+rVV10 single point with band energies, 5 runs (22 atoms, spin-polarised): from 1.8 min (12 k-points, bands at 14 k-points) to 6.9 min (80 k-points, bands at 8 k-points) on 16 vCPUs, summing to 19 min.", "r²SCAN+rVV10+SOC single point with band energies (22 atoms, 12 k-points, bands at 14 k-points): 6.8 min on 16 vCPUs (Intel Xeon).", "Together these used 12 vCPU-hours."]}}